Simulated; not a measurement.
{"formula": "Tl4ErY3S8", "space_group": "R-3m", "property": "refractive index and optical absorption", "method": {"name": "r²SCAN+rVV10 by independent particles, moved to HSE06's gap, without excitons, local fields, phonons or spin–orbit coupling", "program": "our DFT code", "known_error": "We have no test with 4f electrons held in the core, and in our tests on 54 other crystals with direct gaps over 1.2 eV, it missed the refractive index measured below the gap by 3% on average."}, "notes": ["If p, d or f levels of Tl form a band edge, spin–orbit coupling mixes them, which can brighten a weak or forbidden transition, though not one that parity forbids. The 4f electrons of Er are held in the core, so every transition from or to them is missing, and the real crystal can absorb light below these onsets.", "Spin–orbit coupling, which is left out, narrows the band gap by an estimated 0.13 eV, and may move the onsets by as much.", "The onsets share the error of HSE06's gap. In our tests on six semiconductors with 4f electrons in the core, HSE06's gap was narrower than the measured one, mostly an edge of absorption, by 0.35 eV on average and by up to 0.6.", "Coordinates of k are in the reciprocal axes of the conventional cell.", "The remaining notes are on the crystal's structure and ground state.", "Er is calculated as trivalent, with its 4f electrons held in the core, so their moment and levels are left out. Its PAW file is pslibrary's, regenerated with an added f projector that was set by agreement with VASP.", "The gap in r²SCAN+rVV10 is typically 20 to 30% too narrow, by our tests.", "With spin–orbit coupling a gap in r²SCAN+rVV10 is usually too narrow, so it needn't be nearer the real one than the gap without.", "The ground state's values with spin–orbit coupling are our DFT code's without it, plus the changes that VASP finds in r²SCAN, since our DFT code can't add it with our PAW files that hold 4f electrons in the core."], "caution": "The crystal's structure or ground state is in some doubt; see the notes after the results.", "values": {"refractive_index_at_long_wavelengths": 2.57, "electronic_permittivity": 6.59, "refractive_index_at_589_nm": 2.74, "refractive_index_at_589_nm_by_polarisation": {"across c": 2.7, "along c": 2.81}, "birefringence_at_long_wavelengths": 0.088, "birefringence_at_589_nm": 0.109, "abbe_number": null, "onset_of_direct_absorption_at_1_per_μm_eV": 3.33, "onset_above_band_gap_eV": 1.33, "onset_of_direct_absorption_at_10_per_μm_eV": 3.74, "direct_absorption_at_589_nm_per_μm": 0, "efficiency_of_an_ideal_solar_cell_0.5_μm_thick_by_direct_absorption_percent": 1.2}, "structure": {"cell": {"a": 7.964, "c": 22.375}, "sites": [["Tl", "3a", 0, 0, 0], ["Tl", "9e", 0.5, 0, 0], ["Er", "3b", 0, 0, 0.5], ["Y", "9d", 0.5, 0, 0.5], ["S", "6c", 0, 0, 0.2335], ["S", "18h", 0.1654, 0.8346, 0.5664]], "relaxed_in": "r²SCAN+rVV10", "starting_structure": "a calculated one from the Alexandria database"}, "ground_state": {"method": "r²SCAN+rVV10", "program": "our DFT code", "energy_above_hull_meV_per_atom": 0, "magnetic_order_without_4f_moments": "none"}, "notes_on_the_results": {"notes": ["Every transition is moved up by 0.44 eV, which makes the least direct gap 2.36 eV, as in HSE06. The band gap in HSE06 is 2.00 eV, and without phonons nothing is absorbed between the two. The calculated cell is nearly 4 copies of a smaller one, whose bands it folds together, so the least direct gap here may be an indirect gap of that smaller cell.", "The transition across r²SCAN+rVV10's least direct gap, at the zone-boundary point k = (0, 0, 1.5) in this cell's folded zone, is forbidden or nearly so: its Kane energy 2|p|²/m is under 0.01 eV. The first transition at that point whose mean Kane energy is 1 eV or more lies 0.94 eV higher.", "Direct absorption that is under 1 per μm, but can still matter in a thick piece, begins at the least direct gap of 2.36 eV.", "The polarisations' onsets lie close together: their spread, from where one reaches 1 per μm to where all do, is 0.08 eV.", "Up to 9 eV, the mean ε₂, smoothed by 0.1 eV, has a peak of 16 at 4.7 eV.", "The mean index rises by 0.1442 from 656 to 486 nm, for an Abbe number of 12.1, which doesn't count, since the crystal absorbs at or near those wavelengths.", "Sunlight (AM1.5G) offers 14.5 mA/cm² above the band gap of 2.00 eV, of which a film 500 nm thick on a mirror, with no reflection at its front, absorbs 0.8 by direct transitions. With only the radiative loss of a perfect absorber with that gap, a film's efficiency would be 1.2%.", "The remaining notes are on the crystal's structure and ground state.", "The ground state's band edges weren't searched for again with spin–orbit coupling, so its gap with that may be too wide."]}, "run_times": {"this_property": ["Our DFT code, HSE06 single point with band energies (16 atoms, 25 k-points, bands at 1 k-point): 63 s on 16 vCPUs (Intel Xeon).", "Our DFT code, r²SCAN+rVV10 single point with independent-particle optics (16 atoms, 50 k-points, 167 bands, k·p interpolation between the k-points): 2.4 min on 4 vCPUs (Intel Xeon).", "Our DFT code, r²SCAN+rVV10 single point with independent-particle optics (16 atoms, 50 k-points, 1 k-point for the optics, 49 empty bands): 54 s on 4 vCPUs (Intel Xeon).", "Together these used 30 vCPU-minutes."]}}